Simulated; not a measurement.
{"formula": "Cd2SiO4", "space_group": "Fddd", "property": "surface energy and band edges", "of": {"face": "(1 1 1)", "termination": "Cd, with O at 0.61 Å beneath it as cut"}, "method": {"name": "r²SCAN on a slab, with HSE06 for the band edges that are marked so", "program": "dft", "known_error": "In our tests on ten faces, ionisation energies were on average 0.4 eV off in HSE06 and 0.8 in r²SCAN, and up to 1.1 and 1.7 too low (MgO), and seven faces' affinities 0.3 and 0.4 eV off on average, and up to 0.9 and 1.2; the surface energy is untested."}, "notes": ["The band edges are the crystal's own, and leave out the face's states in the gap.", "The cut breaks 16.1 Cd–O (2.20 to 2.38 Å) bonds per nm², for the two new faces together.", "The slab is bare and stoichiometric. A learned potential (PET-OMat) chose its cut and starting positions, from which r²SCAN relaxed it, with its middle held. A reconstruction may have been missed.", "The remaining notes are on the crystal's structure and ground state.", "The gap of an oxide of Zn, Cd, In or tetravalent Sn in r²SCAN is often half the real one."], "values": {"surface_energy_J_per_m2": 0.82, "ionisation_energy_eV": 5.63, "electron_affinity_eV": 3.45, "ionisation_energy_hse06_eV": 6.28, "electron_affinity_hse06_eV": 3.07, "gap_at_face_eV": 1.91, "filled_surface_states_above_valence_top_eV": 0.28, "tensile_surface_stress_averaged_over_directions_N_per_m": 0.4, "outer_atoms_move_out_from_slab_middle_A": {"Cd": -0.32}}, "structure": {"origin_choice": 2, "cell": {"a": 6.013, "b": 9.815, "c": 11.871}, "sites": [["Cd", "16f", 0.125, 0.4407, 0.125], ["Si", "8a", 0.125, 0.125, 0.125], ["O", "32h", 0.0306, 0.2709, 0.4488]], "relaxed_in": "r²SCAN", "starting_structure": "a calculated one from the Materials Project", "slab": {"atoms": 70, "thickness_A": 23.5, "surface_cell": {"a": 5.75, "b": 6.65, "gamma": 103.7}}}, "ground_state": {"method": "r²SCAN", "program": "dft", "energy_above_hull_meV_per_atom": 0, "magnetic_order": "none"}, "run_times": {"this_property": ["The learned potential PET-OMat, first guess at the structure, which DFT may not use (14 atoms): 11 s on 4 vCPUs (AMD EPYC).", "The learned potential PET-OMat, screening and relaxations of candidate slabs, 3 runs (at most 128 atoms): from 70 s (1 face) to 9.6 min (13 faces) on 16 vCPUs (AMD EPYC), summing to 13 min.", "r²SCAN relaxation in a fixed cell, 6 runs (9 k-points, cell with vacuum): from 10 s (28 atoms, 5 steps) to 62 s (70 atoms, 5 steps) on 16 vCPUs, summing to 2.5 min.", "r²SCAN single point, 5 runs (16 k-points, cell with vacuum): from 12 s (42 atoms) to 39 s (70 atoms) on 16 vCPUs, summing to 1.9 min.", "r²SCAN single point, 7 runs: from 12 s (14 atoms, 80 k-points) to 37 s (42 atoms, 6 k-points, cell with vacuum) on 4 vCPUs, summing to 2.9 min.", "r²SCAN single point with band energies, 3 runs (16 k-points, cell with vacuum): from 30 s (42 atoms, bands at 38 k-points) to 62 s (70 atoms, bands at 29 k-points) on 16 vCPUs (AMD EPYC), summing to 2.4 min.", "r²SCAN single point with band energies, 2 runs (14 atoms, bands at 1 k-point): 13 s (45 k-points) and 17 s (63 k-points) on 4 vCPUs (Intel Xeon).", "HSE06 single point (14 atoms, 63 k-points): 13 s on 16 vCPUs (Intel Xeon).", "HSE06 single point, 3 runs (cell with vacuum): from 23 s (42 atoms, 4 k-points) to 41 s (42 atoms, 6 k-points) on 16 vCPUs, summing to 1.7 min.", "Together these used 6.1 vCPU-hours.", "These runs were for 3 cuts of its faces together."]}}